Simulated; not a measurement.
{"formula": "SnS", "space_group": "Cmcm", "property": "Seebeck coefficient against doping and temperature", "of": {"carriers": "holes"}, "method": {"name": "Boltzmann equation at a constant relaxation time, on HSE06's bands with spin–orbit coupling, as our own script fitted them to its levels and r²SCAN's", "program": "The DFT code and BoltzTraP2 26.3.1", "known_error": "In our tests on 16 doped crystals with gaps under 1 eV in r²SCAN, it missed 66 measured coefficients by 20 μV/K in the median, and nine in ten by under 70."}, "notes": ["BoltzTraP2 interpolated the bands from 280 k-points that symmetry leaves distinct, and misses further points near the edges by about 1 meV.", "Each mass is that of one parabolic band with as many holes and the same conductivity or Seebeck coefficient.", "The values without an axis are for grains of all orientations side by side.", "While one sign of carrier conducts, the coefficient depends on how the relaxation time changes with energy, and not on its length. The second set of values has scattering in proportion to the density of states, which in doped crystals missed measurements by more, nearly always falling short, and sometimes had the wrong sign.", "The highest power factor is sought among the dopings of 10¹⁷ to 10²¹ per cm³ that give the coefficient the carriers' own sign, and leave the Fermi level within 0.5 eV of the gap.", "Doping only moves the Fermi level in the static crystal's bands, which is crude at 10²¹ per cm³. Phonon drag and polarons are left out, and whether the crystal can be so doped or so heated isn't calculated."], "caution": "Some of these results are doubtful; see the notes after them.", "structure": {"cell": {"a": 3.718, "b": 11.409, "c": 5.657}, "sites": [["Sn", "4c", 0, 0.1469, 0.25], ["S", "4c", 0, 0.8034, 0.25]], "relaxed_in": "r²SCAN+rVV10", "starting_structure": "a calculated one from the Materials Project"}, "values": {"net_doping_per_cm3": [1e+18, 1e+19, 1e+20, 1e+21], "seebeck_coefficient_microvolt_per_K": {"300 K": [600, 402, 205, 47], "600 K": [667, 468, 270, 88], "900 K": [698, 508, 310, 122]}, "seebeck_coefficient_with_scattering_by_density_of_states_microvolt_per_K": {"300 K": [585, 387, 194, 38], "600 K": [651, 453, 255, 72], "900 K": [660, 488, 290, 97]}, "seebeck_coefficient_by_axis_microvolt_per_K": {"a": {"300 K": [615, 417, 221, 58], "600 K": [689, 490, 292, 105], "900 K": [706, 533, 335, 142]}, "b": {"300 K": [603, 404, 207, 46], "600 K": [667, 469, 271, 87], "900 K": [700, 508, 310, 120]}, "c": {"300 K": [591, 393, 197, 43], "600 K": [658, 459, 262, 82], "900 K": [693, 498, 301, 114]}}, "conductivity_over_relaxation_time_1e18_per_ohm_m_s": {"300 K": [0.021, 0.21, 2.1, 24], "600 K": [0.022, 0.22, 2.3, 24], "900 K": [0.023, 0.23, 2.3, 24]}, "conductivity_over_relaxation_time_by_axis_1e18_per_ohm_m_s": {"a": {"300 K": [0.0066, 0.066, 0.7, 11], "600 K": [0.0083, 0.083, 0.86, 11], "900 K": [0.0097, 0.096, 0.98, 12]}, "b": {"300 K": [0.032, 0.32, 3.4, 39], "600 K": [0.035, 0.35, 3.6, 39], "900 K": [0.037, 0.37, 3.7, 38]}, "c": {"300 K": [0.023, 0.23, 2.3, 23], "600 K": [0.023, 0.23, 2.3, 23], "900 K": [0.023, 0.23, 2.3, 22]}}, "undoped_seebeck_coefficient_microvolt_per_K": {"900 K": -379}, "undoped_seebeck_coefficient_with_scattering_by_density_of_states_microvolt_per_K": {"900 K": -652}, "undoped_seebeck_coefficient_by_axis_microvolt_per_K": {"a": {"900 K": -680}, "b": {"900 K": -278}, "c": {"900 K": -91}}, "undoped_conductivity_over_relaxation_time_1e18_per_ohm_m_s": {"900 K": 0.0034}, "undoped_conductivity_over_relaxation_time_by_axis_1e18_per_ohm_m_s": {"a": {"900 K": 0.0036}, "b": {"900 K": 0.0046}, "c": {"900 K": 0.0021}}, "undoped_carriers_of_each_sign_per_cm3": {"900 K": 4e+16}, "fermi_level_below_the_valence_band_top_eV": {"300 K": [-0.12, -0.06, 0.01, 0.19], "600 K": [-0.28, -0.16, -0.03, 0.19], "900 K": [-0.46, -0.28, -0.09, 0.17]}, "conductivity_mass_in_electron_masses": {"300 K": [1.4, 1.4, 1.3, 1.2], "600 K": [1.3, 1.3, 1.3, 1.2], "900 K": [1.2, 1.2, 1.2, 1.2]}, "seebeck_mass_in_electron_masses": {"300 K": [2.3, 2.3, 2.2, 1.6], "600 K": [1.9, 1.9, 1.9, 1.6], "900 K": [1.7, 1.7, 1.7, 1.5]}, "highest_power_factor_over_relaxation_time_1e10_W_per_m_K2_s": {"300 K": 9.5, "600 K": 22, "900 K": 37}, "doping_at_that_power_factor_per_cm3": {"300 K": 2e+20, "600 K": 4e+20, "900 K": 7e+20}, "seebeck_coefficient_at_that_power_factor_microvolt_per_K": {"300 K": 154, "600 K": 152, "900 K": 153}, "gap_of_these_bands_eV": 1.31}, "ground_state": {"method": "r²SCAN+rVV10", "program": "dft", "energy_above_hull_meV_per_atom": 112, "magnetic_order": "none"}, "notes_on_the_results": {"notes": ["The bands are r²SCAN's, corrected by a fit to HSE06's own levels at 70 k-points. Near the edges the fit misses a point that is left out of it by about 1 meV, on average.", "The bands have a gap of 1.31 eV, against a gap of 0.92 eV in r²SCAN with spin–orbit coupling.", "Within 0.3 eV of their top, the valence bands have maxima at the zone-boundary point k = (0, 1, 0) (one valley). Here k is in the reciprocal axes of the conventional cell. Valleys with a barrier of under 15 meV between them count as one.", "At 900 K and light doping, the undoped crystal's own electrons and holes shrink the second set's values, which then hang on the gap.", "The undoped values hang on the gap, and the coefficient above all on the assumption that electrons and holes have the same relaxation time. At 900 K they hold only for a perfect crystal, since a real one's defects can outnumber so few carriers. At 300 and 600 K the gap is too wide for the sums to give them.", "The remaining notes are on the crystal's structure and ground state.", "The crystal lies 112 meV per atom above another structure of this formula, a measured one (COD 8104281) in space group Pnma.", "At its size, the gap in r²SCAN+rVV10 is typically 20 to 40% too narrow, by our tests, and can be under half the real one."]}, "run_times": {"this_property": ["r²SCAN single point, 2 runs (4 atoms): 5 s (72 k-points) and 6 s (320 k-points) on 4 vCPUs (AMD EPYC).", "r²SCAN single point with band energies, 2 runs (4 atoms, 192 k-points): 6 s (bands at 27 k-points) and 12 s (bands at 190 k-points) on 4 vCPUs (AMD EPYC).", "r²SCAN+SOC single point with band energies, 3 runs (4 atoms, 144 k-points): from 9 s (bands at 71 k-points) to 15 s (bands at 167 k-points) on 16 vCPUs (AMD EPYC), summing to 34 s.", "r²SCAN+SOC single point with band energies, 3 runs (4 atoms, 144 k-points): from 10 s (bands at 7 k-points) to 11 s (bands at 22 k-points) on 4 vCPUs (AMD EPYC), summing to 31 s.", "Gaussian-process model of a hybrid's correction to the bands, 3 runs: 1 s each on 4 vCPUs (AMD EPYC), summing to 3 s.", "HSE06+SOC single point with band energies, 2 runs (4 atoms, 72 k-points, light settings): 49 s (bands at 20 k-points) and 55 s (bands at 28 k-points) on 16 vCPUs (AMD EPYC).", "BoltzTraP2, band interpolation and Boltzmann transport (4 atoms, 4 bands, 280 irreducible k-points): 5 s on 4 vCPUs (AMD EPYC).", "BoltzTraP2, band interpolation and search for valleys (4 atoms, 4 bands, 280 irreducible k-points): 4 s on 4 vCPUs (AMD EPYC).", "Together these used 42 vCPU-minutes."]}}